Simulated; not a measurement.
{"conductor": "NiSi (MnP type)", "space_group": "Pnma (62)", "shape": "a free-standing (010) film", "atoms_in_the_bare_cut's_repeat": "Ni8Si8", "cover_on_the_upper_face": "N", "nominal_thickness_nm_at_r²SCAN's_lattice": 0.67, "series": ["The (010) films of NiSi (MnP type), with N on the upper face", "Covers on the 0.67 nm (010) film of NiSi (MnP type)"], "about": "The ballistic conductance counts the channels that are open along the current, with the atoms at rest. It's the most that this perfect periodic structure could pass, with ideal contacts, and isn't a resistivity: a real line conducts far less once it's longer than a mean free path, and roughness can scatter its surface's states most.", "method": "Plane-wave PAW DFT in VASP, in r²SCAN, PBEsol and RPBE, at 450 eV, with the datasets N, Si and Ni, about 13 Å of vacuum and no dipole correction. The structure is r²SCAN's, and in PBEsol and RPBE it's scaled evenly to that method's own bulk volume, without being relaxed again. The self-consistent run, which gives the work function, has a Gaussian smearing of 0.06 eV, and k-points that span 60 Å or more. In its fixed potential we took the bands and their slopes at 162 k-points in r²SCAN. Our own script then continued each level linearly across its cell of that mesh, found the chemical potential at 300 K, and averaged the number of open channels over the electrons' energies. The bulk's values are calculated likewise, along the same direction. The nominal thickness is that of a layer that holds the conductor's atoms at the bulk's mean volume for an atom. The adsorption energy is over the bare film and half of a molecule of N2, at 0 K and with no zero-point energy, so a negative one binds. 1 fΩ m² is 10⁻¹⁵ Ω m², and one quantum is 77.5 µS.", "structure_found_by": "It's a flat cut through the crystal. It keeps r²SCAN's bulk lattice along its plane, in the shortest repeat. PBEsol relaxed all its atoms, both as cut and from a shaken start with no symmetry. The shaken one ended no lower, to within 6 meV, so r²SCAN then relaxed the other. Longer repeats and other packings weren't searched, so it needn't be the lowest form, and a real film might reconstruct or break up. One N atom in each repeat was then set on the upper face at 6 places in turn, and the whole film was shaken and relaxed in PBEsol. Those ended up to 1.59 eV apart, and r²SCAN relaxed the lowest, in any symmetry that it nearly had and that cost it no energy. Other coverages, other orders and starts beneath the face weren't tried. The cover has one atom in each repeat of the bare film, or 3.5 per nm². It's perfectly ordered, so it changes the bands but scatters nothing. Its atoms lie 5.1 Å apart, in rows that are 5.6 Å apart and run at 0° to [100] and 90° to [001]. r²SCAN's relaxation has 0.1 eV of smearing, and k-points that span 40 Å or more. With those it also tried a start with parallel moments and one with mixed signs. No moment of 0.1 μB stayed that lowers the cell by 3 meV, so the final runs start with no spin.", "tests": "Our sums gave free electrons' exact conductance within 1% in one, two and three dimensions, but they can miscount at a node or a small gap, usually upwards, unless the mesh there is very fine. Several metals' bulk conductances are within about 1% of those that a second code, our DFT code, gave by another method, and CoSi's and CuAl2's within 3%. A finer mesh moved most tested bulks' by at most about 1%. In seven films, of Cu, Ru, Mo, NiAl, MoP, CoSi and NbAs, a cutoff of 600 eV, 5 Å more vacuum, denser k-points or a finer mesh for the bands moved r²SCAN's conductance by at most 1.1%, its excess energy by 0.4% and its work function by 0.03 eV (0.7%). ", "lab_check": "The conductance hasn't been checked against measurements. The work functions missed our check, on 24 clean faces of ten elements, in films of 1.5 nm or more, against Derry, Kern and Worth's recommended values (as arXiv:1902.07811 quotes them). On average r²SCAN's were 0.28 eV (5.9%) off, PBEsol's 0.20 eV (4.2%) and RPBE's 0.41 eV (8.7%), mostly too low, where our mark was 5%. Their changes between faces were 38 to 43% off, against a mark of 35%, though about 89% had the right sign.", "results": {"r²SCAN": {"ballistic_conductance_along": {"[100]": {"in_quanta_of_2e2_over_h_per_nm_of_width": 3.68, "per_area_of_the_cross_section_per_fOhm_m2": 0.428, "the_bulk's_per_fOhm_m2": 0.647, "over_the_bulk's": 0.661, "over_the_bare_film's": 0.627, "quanta_with_the_chemical_potential_shifted_by_eV": {"-0.2": 3.21, "-0.1": 3.42, "+0.1": 3.73, "+0.2": 3.43}, "conductivity_over_the_bulk's_if_all_states_had_one_lifetime": 0.371}, "[001]": {"in_quanta_of_2e2_over_h_per_nm_of_width": 2.77, "per_area_of_the_cross_section_per_fOhm_m2": 0.322, "the_bulk's_per_fOhm_m2": 0.502, "over_the_bulk's": 0.64, "over_the_bare_film's": 0.658, "quanta_with_the_chemical_potential_shifted_by_eV": {"-0.2": 3.13, "-0.1": 2.65, "+0.1": 3.18, "+0.2": 3.05}, "conductivity_over_the_bulk's_if_all_states_had_one_lifetime": 0.337}}, "density_of_states_at_the_chemical_potential_per_eV_and_atom_of_the_conductor": 0.283, "the_bulk's_density_of_states": 0.248, "mean_of_the_two_faces'_work_functions_eV": 4.77, "adsorption_energy_eV_per_atom": -1.18}, "PBEsol": {"lengths_scaled_by": 0.9976, "ballistic_conductance_along": {"[100]": {"in_quanta_of_2e2_over_h_per_nm_of_width": 3.78, "per_area_of_the_cross_section_per_fOhm_m2": 0.439, "the_bulk's_per_fOhm_m2": 0.654, "over_the_bulk's": 0.671, "over_the_bare_film's": 0.637, "quanta_with_the_chemical_potential_shifted_by_eV": {"-0.2": 3.43, "-0.1": 3.48, "+0.1": 3.78, "+0.2": 3.45}, "conductivity_over_the_bulk's_if_all_states_had_one_lifetime": 0.378}, "[001]": {"in_quanta_of_2e2_over_h_per_nm_of_width": 2.79, "per_area_of_the_cross_section_per_fOhm_m2": 0.325, "the_bulk's_per_fOhm_m2": 0.511, "over_the_bulk's": 0.636, "over_the_bare_film's": 0.668, "quanta_with_the_chemical_potential_shifted_by_eV": {"-0.2": 3.16, "-0.1": 2.67, "+0.1": 3.05, "+0.2": 3.04}, "conductivity_over_the_bulk's_if_all_states_had_one_lifetime": 0.327}}, "density_of_states_at_the_chemical_potential_per_eV_and_atom_of_the_conductor": 0.302, "the_bulk's_density_of_states": 0.258, "mean_of_the_two_faces'_work_functions_eV": 4.79, "adsorption_energy_eV_per_atom": -1.2}, "RPBE": {"lengths_scaled_by": 1.0158, "ballistic_conductance_along": {"[100]": {"in_quanta_of_2e2_over_h_per_nm_of_width": 3.69, "per_area_of_the_cross_section_per_fOhm_m2": 0.422, "the_bulk's_per_fOhm_m2": 0.637, "over_the_bulk's": 0.662, "over_the_bare_film's": 0.646, "quanta_with_the_chemical_potential_shifted_by_eV": {"-0.2": 3.55, "-0.1": 3.35, "+0.1": 3.72, "+0.2": 3.3}, "conductivity_over_the_bulk's_if_all_states_had_one_lifetime": 0.358}, "[001]": {"in_quanta_of_2e2_over_h_per_nm_of_width": 2.79, "per_area_of_the_cross_section_per_fOhm_m2": 0.319, "the_bulk's_per_fOhm_m2": 0.49, "over_the_bulk's": 0.651, "over_the_bare_film's": 0.699, "quanta_with_the_chemical_potential_shifted_by_eV": {"-0.2": 3.29, "-0.1": 2.75, "+0.1": 2.9, "+0.2": 3.07}, "conductivity_over_the_bulk's_if_all_states_had_one_lifetime": 0.32}}, "density_of_states_at_the_chemical_potential_per_eV_and_atom_of_the_conductor": 0.336, "the_bulk's_density_of_states": 0.276, "mean_of_the_two_faces'_work_functions_eV": 4.62, "adsorption_energy_eV_per_atom": -0.64}}, "agreement_on_the_conductance_per_area": {"[100]": {"range_across_methods_as_percent_of_their_mean": 4, "it_is": "below the bulk's in every method"}, "[001]": {"range_across_methods_as_percent_of_their_mean": 2, "it_is": "below the bulk's in every method"}}, "inside_the_film": {"about": "In r²SCAN. The shares of the conductance along [100] weigh each state by its projections on the atoms' spheres, which favour d orbitals.", "layers": 4, "spacings_of_the_top_layers_in_the_bulk_and_here_A": [[1.669, 1.628], [1.669, 1.672], [1.669, 1.577]], "the_cover": {"atoms_per_nm2": 3.5, "height_over_the_conductor's_highest_atom_A": 0.39, "bonds_within_1.25_times_its_shortest_A": {"Si": [1.73, 1.78], "Ni": [2.06]}, "percent_of_the_conductance": 1.6}, "percent_of_the_conductance_by_layer_from_the_top": [["Ni2Si2", 19.5], ["Ni2Si2", 21.6], ["Ni2Si2", 24.0], ["Ni2Si2", 33.3]]}, "structure_in_r²SCAN": {"repeat_A": [[5.1166, 0.0, 0.0], [0.0, 5.5713, 0.0]], "currents'_directions": {"[100]": [1.0, 0.0, 0.0], "[001]": [0.0, -1.0, 0.0]}, "atoms_A": [["Si", 4.23, 0.382, 7.54], ["Si", 1.621, -3.175, 7.564], ["Ni", 5.017, -1.736, 7.632], ["Ni", 2.464, -1.066, 7.615], ["Si", 3.465, -2.33, 9.168], ["Si", 0.903, -0.498, 9.188], ["Ni", 2.565, 1.056, 9.121], ["Ni", 0.017, -3.854, 9.181], ["Si", 4.163, 0.436, 10.763], ["Si", 1.628, -3.274, 10.836], ["Ni", 5.034, -1.741, 10.951], ["Ni", 2.483, -1.086, 10.796], ["Si", 3.386, -2.375, 12.512], ["Si", 0.844, -0.48, 12.599], ["Ni", 2.652, 1.039, 12.398], ["Ni", 0.052, -3.926, 12.348], ["N", 2.468, 4.642, 12.99]]}, "run_times": ["r²SCAN relaxation of a bulk crystal, in VASP, 2 runs (8 atoms): 88 to 351 s each on 16 vCPUs (AMD EPYC).", "r²SCAN bands of a bulk crystal, in VASP (8 atoms): 718 s on 32 vCPUs (AMD EPYC).", "PBEsol relaxation of a bulk crystal, in VASP, which ended unfinished (8 atoms): 273 s on 16 vCPUs (AMD EPYC).", "PBEsol relaxation of a bulk crystal, in VASP (8 atoms): 122 s on 16 vCPUs (AMD EPYC).", "PBEsol bands of a bulk crystal, in VASP (8 atoms): 364 s on 32 vCPUs (AMD EPYC).", "RPBE relaxation of a bulk crystal, in VASP, which ended unfinished (8 atoms): 314 s on 16 vCPUs (AMD EPYC).", "RPBE relaxation of a bulk crystal, in VASP (8 atoms): 87 s on 16 vCPUs (AMD EPYC).", "RPBE bands of a bulk crystal, in VASP (8 atoms): 421 s on 32 vCPUs (AMD EPYC).", "PBEsol relaxation of a film, in VASP, 9 runs (16 to 17 atoms): 137 to 1,997 s each on 16 vCPUs (AMD EPYC, Intel Xeon).", "r²SCAN relaxation of a film, in VASP, 2 runs (16 to 17 atoms): 623 to 1,257 s each on 16 vCPUs (AMD EPYC).", "r²SCAN single point of a film, in VASP, 5 runs (16 to 17 atoms): 392 to 1,265 s each on 16 vCPUs (AMD EPYC).", "r²SCAN bands of a film, in VASP, 2 runs (16 to 17 atoms): 1,113 to 1,936 s each on 16 vCPUs (AMD EPYC, Intel Xeon).", "r²SCAN single point of a bulk crystal, in VASP (8 atoms): 231 s on 16 vCPUs (AMD EPYC).", "PBEsol bands of a film, in VASP, 2 runs (16 to 17 atoms): 551 to 1,164 s each on 16 vCPUs (AMD EPYC).", "PBEsol single point of a bulk crystal, in VASP (8 atoms): 307 s on 16 vCPUs (AMD EPYC).", "RPBE bands of a film, in VASP, 2 runs (16 to 17 atoms): 478 to 1,625 s each on 16 vCPUs (AMD EPYC).", "RPBE single point of a bulk crystal, in VASP (8 atoms): 152 s on 16 vCPUs (AMD EPYC).", "PBEsol relaxation of a film, in VASP, which ended unfinished, 3 runs (17 atoms): 2,027 to 2,713 s each on 16 vCPUs (AMD EPYC, Intel Xeon).", "r²SCAN relaxation of a molecule, in VASP, 2 runs (2 atoms): 21 to 35 s each on 16 vCPUs (AMD EPYC).", "r²SCAN single point of a molecule, in VASP (2 atoms): 20 s on 16 vCPUs (AMD EPYC).", "PBEsol single point of a film, in VASP (16 atoms): 180 s on 16 vCPUs (AMD EPYC).", "PBEsol relaxation of a molecule, in VASP, 2 runs (2 atoms): 8 to 25 s each on 16 vCPUs (AMD EPYC, Intel Xeon).", "PBEsol single point of a molecule, in VASP (2 atoms): 11 s on 16 vCPUs (AMD EPYC).", "RPBE single point of a film, in VASP (16 atoms): 179 s on 16 vCPUs (Intel Xeon).", "RPBE relaxation of a molecule, in VASP, 2 runs (2 atoms): 7 to 18 s each on 16 vCPUs (AMD EPYC, Intel Xeon).", "RPBE single point of a molecule, in VASP (2 atoms): 19 s on 16 vCPUs (AMD EPYC)."]}